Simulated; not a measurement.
{"formula": "K3NaIrO6", "space_group": "R-3c", "property": "Bader charges", "method": {"name": "r²SCAN, with Bader's analysis of the density", "program": "our DFT code", "known_error": "In our tests on over 100 crystals, our DFT code's and VASP's mean charges of an element differed by 0.01 e in the median, and by about 0.3 e at most, in perchlorates, where our DFT code's match a calculation with all the electrons."}, "notes": ["A Bader charge is not an oxidation state: in a salt it's usually smaller, and in an alloy it also counts how the atoms share the space.", "Our own script averages the atoms' charges, and gives any maximum of the density on a bond between two like atoms of a non-metal or metalloid to those atoms.", "The values leave out spin–orbit coupling.", "The remaining notes are on the crystal's structure and ground state.", "The magnetic orders were compared without spin–orbit coupling, which is strong on Ir, and can change which is lowest.", "r²SCAN can choose the wrong magnetic order, or give one to a crystal that really has none."], "caution": "The crystal's structure or ground state is in some doubt; see the notes after the results.", "structure": {"cell": {"a": 10.155, "c": 11.671}, "sites": [["K", "18e", 0.354, 0, 0.25], ["Na", "6a", 0, 0, 0.25], ["Ir", "6b", 0, 0, 0], ["O", "36f", 0.0169, 0.1579, 0.4066]], "relaxed_in": "r²SCAN", "starting_structure": "a calculated one from the Open Quantum Materials Database"}, "values": {"mean_charges_e": {"K": 0.86, "Na": 0.88, "Ir": 2.54, "O": -1.0}, "mean_basin_volumes_Å3": {"K": 19.1, "Na": 8.8, "Ir": 9.5, "O": 16.2}}, "ground_state": {"method": "r²SCAN", "program": "our DFT code", "energy_above_hull_meV_per_atom": 23, "magnetic_order": "antiferromagnetic", "kind_of_order_is_decided_in_this_method": false}, "notes_on_the_results": {"notes": ["The remaining notes are on the crystal's structure and ground state.", "The magnetic order is undecided, since the lowest states are too close to rank with confidence.", "In its magnetic order, a distortion shifts atoms by up to 0.01 Å, which is averaged out in the structure that is given.", "Without a U, the gap in r²SCAN of a compound with moments on an open d shell can be several times too narrow."]}, "run_times": {"this_property": ["Our DFT code, r²SCAN single point with Bader charges (44 atoms, 250 k-points, spin-polarised): 18 min on 16 vCPUs (Intel Xeon)."]}}